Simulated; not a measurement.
{"formula": "BiTaO4", "space_group": "P-1", "property": "infrared spectrum", "method": {"name": "r²SCAN, from the harmonic vibrations at Γ and the Born charges", "program": "dft", "known_error": "In our tests of r²SCAN on 200 measured infrared and Raman lines of 41 crystals, half of the frequencies were within 1.6% and nine in ten within 7%, soft ones worst, but no intensity was compared with a measurement."}, "notes": ["By symmetry, the optical modes are 36Ag, seen in Raman spectra alone; and 33Au, seen in infrared spectra alone.", "The lines are at their harmonic, transverse frequencies. Stability away from Γ wasn't calculated. Only some are described one by one, mostly the strongest. Intensities are areas, averaged over directions and for a mole of the formula as it's written. A relative one has the largest as 100, and is null where symmetry forbids the line. Only the main shares of the kinetic energy are given. A line with no motion named may still stretch bonds.", "The values leave out spin–orbit coupling.", "The remaining notes are on the crystal's structure and ground state.", "A real form can lie above another if it is made at high pressure or temperature. DFT can also misrank two forms, as r²SCAN puts rutile above anatase, and hcp Co above bcc.", "With spin–orbit coupling a gap in r²SCAN is usually too narrow, so it needn't be nearer the real one than the gap without."], "caution": "Some of these results are doubtful; see the notes after them.", "values": {"infrared_active_lines": 33, "strongest_line_cm-1": 257, "its_intensity_km_per_mol": 860, "total_intensity_km_per_mol": 9886, "highest_polar_longitudinal_frequency_cm-1": 896, "lines": [{"frequency_cm-1": 47, "symmetry": "Ag", "relative_intensity": null, "raman_active": true, "kinetic_energy": "Bi 81%"}, {"frequency_cm-1": 166, "symmetry": "Au", "relative_intensity": 99, "raman_active": false, "kinetic_energy": "Ta 47%, O 37%, Bi 16%"}, {"frequency_cm-1": 195, "symmetry": "Au", "relative_intensity": 69, "raman_active": false, "kinetic_energy": "O 60%, Ta 35%"}, {"frequency_cm-1": 227, "symmetry": "Au", "relative_intensity": 70, "raman_active": false, "kinetic_energy": "O 79%"}, {"frequency_cm-1": 244, "symmetry": "Au", "relative_intensity": 64, "raman_active": false, "kinetic_energy": "O 54%, Ta 43%"}, {"frequency_cm-1": 257, "symmetry": "Au", "relative_intensity": 100, "raman_active": false, "kinetic_energy": "O 75%, Ta 23%"}, {"frequency_cm-1": 480, "symmetry": "Au", "relative_intensity": 98, "raman_active": false, "kinetic_energy": "O 97%", "motion": "stretches Ta–O"}, {"frequency_cm-1": 573, "symmetry": "Au", "relative_intensity": 64, "raman_active": false, "kinetic_energy": "O 97%", "motion": "stretches Ta–O"}, {"frequency_cm-1": 585, "symmetry": "Au", "relative_intensity": 87, "raman_active": false, "kinetic_energy": "O 99%", "motion": "stretches Ta–O"}, {"frequency_cm-1": 913, "symmetry": "Ag", "relative_intensity": null, "raman_active": true, "kinetic_energy": "O 99%", "motion": "stretches Ta–O"}], "all_absorbing_lines_cm-1": [71, 79, 83, 100, 116, 135, 148, 166, 184, 195, 217, 227, 235, 244, 257, 268, 277, 285, 309, 326, 351, 368, 407, 426, 469, 480, 504, 573, 585, 614, 647, 858, 872], "their_relative_intensities": [21, 10, 19, 18, 14, 9, 9, 99, 28, 69, 17, 70, 32, 64, 100, 41, 7, 10, 23, 45, 10, 8, 36, 3, 14, 98, 21, 64, 87, 19, 52, 33, 1]}, "structure": {"cell": {"a": 5.59, "b": 7.693, "c": 7.806, "alpha": 102.67, "beta": 90.16, "gamma": 93.49}, "sites": [["Bi", "2i", 0.2138, 0.1666, 0.384], ["Bi", "2i", 0.2675, 0.1188, 0.8786], ["Ta", "2i", 0.2584, 0.6749, 0.3097], ["Ta", "2i", 0.2753, 0.6569, 0.8084], ["O", "2i", 0.0448, 0.8478, 0.8551], ["O", "2i", 0.063, 0.8929, 0.327], ["O", "2i", 0.0576, 0.4556, 0.781], ["O", "2i", 0.2073, 0.6704, 0.5493], ["O", "2i", 0.3408, 0.6837, 0.0531], ["O", "2i", 0.4253, 0.4521, 0.2705], ["O", "2i", 0.4559, 0.1663, 0.6359], ["O", "2i", 0.4896, 0.1059, 0.1785]], "relaxed_in": "r²SCAN", "starting_structure": "a calculated one from the Materials Project"}, "ground_state": {"method": "r²SCAN", "program": "dft", "energy_above_hull_meV_per_atom": 9, "magnetic_order": "none"}, "notes_on_the_results": {"notes": ["The second strongest line, at 166 cm⁻¹, is 99% as strong as the strongest, so a small error could make them change places.", "The Born charges, as means over directions and each element's atoms, are 4.66 for Bi, 7.52 for Ta and −3.04 for O.", "The remaining notes are on the crystal's structure and ground state.", "The crystal lies 9 meV per atom above another structure of this formula, a measured one (COD 1532721) in space group Pnna.", "Without spin–orbit coupling, a wide gap in r²SCAN of an oxide of Bi is typically within about 10% of the measured edge of absorption."]}, "run_times": {"this_property": ["r²SCAN DFPT Γ-point phonons, permittivity and Born charges with their ground state (24 atoms, 36 k-points, 288-point k-mesh for the field's response in a reduced basis): 15 min on 16 vCPUs (AMD EPYC)."]}}